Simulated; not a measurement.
{"material": "amorphous Ta₈₁Nb₁₉ oxide", "family": "optical oxide films and glasses", "design": {"base": "Ta", "second": "Nb", "second_percent": 19, "third": null, "third_percent": 0, "fourth": null, "fourth_percent": 0}, "nominal_atomic_percent": {"Nb": 5.43, "O": 71.43, "Ta": 23.14}, "method": "One cell of this glass, which learned potentials quenched from the melt and DFT then relaxed. One cell's values scatter about the glass's. Springs kept the hot anions from pairing. So fast a quench leaves more disorder than a real glass has, and the composition may really crystallise or unmix. VASP then calculated the cells in r²SCAN+rVV10 at one k-point, without spin. A cell counts as relaxed if no force is over 0.15 eV/Å. A learned potential proposes how the ions follow a strain or a field, and directions in which it slides are pinned. That can leave one cell's modulus a fifth too high. The moduli are Voigt's averages, an upper bound. Neighbours are counted within 1.32 times the cation's usual distance to its three nearest anions, and their means are over the cations. The mean bond length averages each kind of bond's median. The formation energy is from the elements' crystals and molecules, whose runs had their own cutoff and k-meshes, with no correction. The electrons' responses are plain r²SCAN's. The spectrum is of independent electrons on a finer mesh, with the empty bands raised by HSE06's shift. Tauc's line is fitted where α is 30,000 to 200,000 per cm, and no gap is given where it ends well below the cells' lowest transitions. The index is at 633 nm, from ε∞ in a finite field, with that spectrum's dispersion.", "check_against_measurements": {"summary": "Against measurements on dense films and bulk glasses of oxides and oxynitrides, this method's mean error, and its root-mean-square error in a change, were: density 1% low and 5% (45 cases); Young's modulus 18% low and 21% (29 cases); index 1% high and 3% (34 cases); dielectric constant κ 3% low and 37% (76 cases); Tauc gap 13% low and 23% (31 cases, and 1 with no value). Over amorphous materials of all sorts, they were 1% high and 2% for 50 bond lengths, and 1% high and 13% for 53 coordination numbers. No formation energy or thermal conductivity was compared.", "properties": {"density": {"bar": "met", "least_change_taken_as_resolved": "12%"}, "Young's modulus": {"bar": "missed, with an error in a change of 21% (23% among films), against a bar of 11% and 64% for predicting no change", "least_change_taken_as_resolved": "26%"}, "refractive index": {"bar": "missed, with an error in a change of 4.1% among films, against a bar of 3.5% and 19% for predicting no change", "least_change_taken_as_resolved": "7%"}, "dielectric constant κ": {"bar": "missed, with an error in a change of 37% (45% among films), against a bar of 15% and 90% for predicting no change", "least_change_taken_as_resolved": "57%"}, "Tauc gap": {"bar": "missed, with an error in a change of 23%, against a bar of 9% and 39% for predicting no change", "least_change_taken_as_resolved": "26%"}, "mean bond length": {"bar": "missed, with an error in a change of 2.7% among films, against a bar of 2% and 22% for predicting no change", "least_change_taken_as_resolved": "4%"}, "mean coordination number": {"bar": "missed, with an error in a change of 13% (15% among films), against a bar of 10% and 69% for predicting no change", "least_change_taken_as_resolved": "17%"}}}, "atoms_in_the_cell": {"Nb": 5, "O": 70, "Ta": 23}, "density_g_per_cm3": 6.698, "youngs_modulus_gpa": 81.213, "mean_coordination": 5.429, "mean_bond_length_angstrom": 1.95, "formation_energy_ev_per_atom": -2.979, "static_dielectric_constant": 18.421, "refractive_index": 2.085, "tauc_gap_ev": 4.395, "bulk_modulus_gpa": 59.213, "shear_modulus_gpa": 31.938, "electronic_dielectric_constant": 4.156, "hse06_gap_between_levels_at_gamma_ev": 4.38, "failures": [], "structure_from_the_learned_potential": {"cubic_cell_side_angstrom": 11.329, "positions_angstrom": {"Nb": [[7.052, 3.375, 1.802], [6.162, 11.256, 0.81], [8.902, 7.029, 2.233], [8.678, 4.418, 4.919], [0.373, 0.47, 7.46]], "O": [[2.984, 4.485, 4.572], [8.365, 9.26, 9.486], [8.525, 5.132, 1.194], [10.294, 10.453, 8.218], [3.248, 6.064, 2.429], [4.362, 4.054, 9.522], [5.725, 4.522, 2.56], [7.595, 5.699, 5.832], [1.536, 10.849, 0.013], [8.407, 7.685, 0.21], [6.333, 2.544, 8.355], [8.974, 5.975, 3.703], [8.541, 8.704, 3.256], [9.688, 10.3, 5.661], [10.219, 5.954, 10.49], [6.603, 7.05, 1.904], [6.22, 5.324, 8.013], [11.121, 3.321, 11.321], [3.948, 3.129, 7.065], [9.887, 0.511, 10.435], [0.751, 5.772, 3.805], [8.322, 11.148, 1.455], [10.184, 1.558, 7.24], [2.32, 2.116, 11.018], [6.563, 1.66, 1.919], [1.177, 1.059, 5.861], [2.17, 7.989, 3.847], [5.637, 8.034, 7.474], [2.931, 9.761, 9.594], [3.535, 6.218, 7.965], [4.848, 7.813, 10.22], [10.111, 1.308, 4.556], [8.241, 6.82, 8.751], [4.382, 2.44, 3.403], [3.214, 8.669, 6.949], [4.488, 0.314, 0.029], [6.454, 5.835, 10.619], [10.939, 8.828, 10.681], [0.253, 7.984, 5.686], [10.612, 7.697, 8.285], [5.214, 11.02, 2.632], [10.678, 7.245, 1.993], [2.438, 0.689, 3.29], [7.941, 0.268, 7.532], [3.57, 10.236, 5.027], [1.799, 4.432, 9.585], [6.214, 9.45, 0.531], [1.874, 8.326, 1.173], [6.346, 3.364, 0.022], [8.017, 2.812, 5.889], [8.854, 2.617, 0.874], [5.291, 10.82, 7.537], [1.202, 5.548, 0.884], [0.763, 10.332, 4.226], [8.236, 3.494, 3.366], [8.53, 8.246, 6.386], [1.359, 0.862, 8.91], [2.027, 7.473, 9.761], [7.639, 0.007, 4.746], [6.231, 9.061, 5.115], [5.06, 1.065, 5.568], [8.354, 3.941, 9.707], [2.853, 3.663, 1.501], [0.912, 9.967, 6.916], [11.106, 0.807, 2.109], [10.439, 4.339, 5.451], [7.143, 0.316, 10.425], [1.553, 4.412, 6.834], [3.876, 1.112, 8.797], [0.925, 2.868, 3.887]], "Ta": [[4.867, 9.532, 6.355], [1.457, 9.03, 10.866], [4.219, 0.646, 3.861], [9.456, 4.325, 11.097], [1.531, 6.791, 2.35], [8.795, 1.126, 5.905], [6.235, 4.14, 9.621], [7.104, 6.774, 7.317], [8.533, 11.071, 9.24], [10.47, 8.924, 6.876], [5.027, 1.607, 7.435], [0.598, 0.946, 3.9], [3.594, 7.962, 8.882], [6.466, 7.499, 0.179], [3.875, 4.251, 2.924], [1.586, 3.883, 0.028], [3.017, 4.463, 8.108], [9.599, 7.665, 9.903], [2.857, 0.512, 10.304], [1.069, 4.362, 4.977], [8.078, 9.507, 4.854], [1.791, 9.157, 5.204], [9.646, 0.909, 0.926]]}}, "structure_relaxed_by_dft": {"cubic_cell_side_angstrom": 11.252, "positions_angstrom": {"Nb": [[7.051, 3.399, 1.843], [6.158, 11.238, 0.78], [8.865, 6.978, 2.209], [8.616, 4.431, 4.915], [0.321, 0.492, 7.393]], "O": [[2.965, 4.449, 4.648], [8.229, 9.253, 9.436], [8.541, 5.119, 1.217], [10.13, 10.379, 8.089], [3.208, 5.963, 2.53], [4.428, 4.036, 9.485], [5.756, 4.499, 2.741], [7.424, 5.703, 5.717], [1.572, 10.63, 0.091], [8.366, 7.669, 0.231], [6.401, 2.476, 8.437], [8.957, 5.983, 3.723], [8.429, 8.673, 3.153], [9.564, 10.277, 5.551], [10.156, 5.957, 10.396], [6.529, 6.978, 1.895], [6.179, 5.306, 7.939], [11.077, 3.223, 11.163], [4.136, 3.042, 6.972], [9.801, 0.559, 10.238], [0.736, 5.736, 3.911], [8.29, 11.104, 1.386], [9.996, 1.534, 7.218], [2.174, 1.918, 11.126], [6.529, 1.679, 1.936], [1.126, 1.132, 5.821], [2.087, 7.996, 3.73], [5.508, 8.054, 7.418], [2.922, 9.684, 9.475], [3.544, 6.133, 7.809], [4.783, 7.729, 10.146], [10.027, 1.376, 4.499], [8.159, 6.831, 8.61], [4.425, 2.413, 3.684], [3.171, 8.692, 6.796], [4.474, 0.311, 0.003], [6.53, 5.86, 10.496], [10.85, 8.773, 10.57], [0.212, 7.911, 5.613], [10.525, 7.662, 8.191], [5.159, 10.941, 2.573], [10.653, 7.21, 1.993], [2.426, 0.735, 3.187], [7.692, 0.257, 7.354], [3.428, 10.19, 4.891], [1.94, 4.325, 9.576], [6.209, 9.429, 0.518], [1.944, 8.03, 1.032], [6.334, 3.474, 0.098], [7.85, 2.831, 5.845], [8.791, 2.618, 0.857], [5.161, 10.672, 7.86], [1.115, 5.297, 1.045], [0.718, 10.31, 4.191], [8.318, 3.491, 3.347], [8.408, 8.231, 6.288], [1.346, 0.783, 8.857], [2.008, 7.393, 9.51], [7.546, 0.095, 4.559], [6.129, 9.112, 5.128], [4.999, 0.564, 5.708], [8.379, 3.907, 9.622], [3.093, 3.609, 1.441], [0.833, 9.928, 6.827], [11.047, 0.808, 2.039], [10.344, 4.302, 5.533], [7.075, 0.39, 10.308], [1.569, 4.196, 6.891], [3.835, 1.304, 8.855], [0.913, 2.891, 3.796]], "Ta": [[4.783, 9.74, 6.311], [1.462, 8.847, 10.723], [4.168, 0.58, 3.833], [9.482, 4.298, 11.02], [1.469, 6.677, 2.376], [8.673, 1.162, 5.797], [6.302, 4.154, 9.558], [6.973, 6.798, 7.2], [8.416, 11.045, 9.074], [10.318, 8.853, 6.772], [5.115, 1.486, 7.548], [0.575, 0.958, 3.819], [3.634, 7.908, 8.707], [6.409, 7.49, 0.183], [3.906, 4.201, 3.006], [1.672, 3.752, 0.068], [3.129, 4.345, 8.026], [9.477, 7.645, 9.803], [2.811, 0.414, 10.26], [1.063, 4.279, 5.027], [7.963, 9.514, 4.734], [1.745, 9.085, 5.161], [9.614, 0.931, 0.822]]}}, "run_times": ["melt and quench on the learned potential PET-MAD-S 1.6 (with VASP's single points, to correct its pressure), 6 runs (98 atoms): 6,843 to 9,165 s each on 4 vCPUs (AMD EPYC).", "r²SCAN+rVV10 relaxation in VASP, 6 runs (98 atoms): 529 to 1,696 s each on 16 vCPUs (AMD EPYC, Intel Xeon).", "r²SCAN response to a field in VASP, 4 runs (98 atoms): 1,409 to 3,408 s each on 16 vCPUs (AMD EPYC, Intel Xeon).", "r²SCAN+rVV10 force constants in VASP, 4 runs (98 atoms): 798 to 2,460 s each on 16 vCPUs (AMD EPYC, Intel Xeon).", "r²SCAN+rVV10 elastic constants in VASP, 6 runs (98 atoms): 886 to 1,674 s each on 16 vCPUs (AMD EPYC, Intel Xeon).", "HSE06 levels in VASP, 4 runs (98 atoms): 266 to 953 s each on 16 vCPUs (AMD EPYC, Intel Xeon).", "r²SCAN optical spectrum in VASP, 4 runs (98 atoms): 605 to 1,630 s each on 16 vCPUs (AMD EPYC, Intel Xeon).", "r²SCAN response to a field in VASP (again, by damped steps, as the Born charges had missed their sum rule) (98 atoms): 4,775 s on 16 vCPUs (AMD EPYC)."]}